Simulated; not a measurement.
{"formula": "BaAl(PO4)2", "space_group": "P-3m1", "property": "magnetic moments under pressure", "method": {"name": "r²SCAN, from cells of slightly less and more volume with the shape and atoms relaxed, at 0 K", "program": "dft", "known_error": "In our tests of r²SCAN on three strongly magnetic metals, the net moment's fall with pressure was within 12% of the measured one in two of them, but three times too small in YFe₂, and in 29 crystals whose d ln m/d ln V was 1 or more, another meta-GGA found no magnetic order in half, and typically differed by a factor of two in the rest."}, "notes": ["The remaining notes are on the crystal's structure and ground state.", "r²SCAN can give a metal moments that are too large, or that the real one lacks, and can choose the wrong order."], "caution": "The crystal's structure or ground state is in some doubt; see the notes after the results.", "values": {"log_moment_slope_with_log_volume": 0.15, "hydrostatic_bulk_modulus_GPa": 73.8}, "structure": {"cell": {"a": 5.073, "c": 7.283}, "sites": [["Ba", "1a", 0, 0, 0], ["Al", "1b", 0, 0, 0.5], ["P", "2d", "1/3", "2/3", 0.2785], ["O", "2d", "1/3", "2/3", 0.0687], ["O", "6i", 0.1685, 0.8315, 0.3448]], "relaxed_in": "r²SCAN", "starting_structure": "a calculated one from the Alexandria database"}, "ground_state": {"method": "r²SCAN", "program": "dft", "energy_above_hull_meV_per_atom": 71, "magnetic_order": "ferromagnetic", "kind_of_order_is_decided_in_this_method": false}, "notes_on_the_results": {"notes": ["With 2% less and more volume (steps of 0.02 in ln V), and the shape and atoms relaxed, in the same magnetic order, the pressure changes by +1.56 and −1.39 GPa, which is a bulk modulus of 73.8 GPa. Each 1% of volume changes a by 0.15% and c by 0.71%.", "The integral of the spin density's size, which is 0.10 μB per atom, changes by −0.33% when squeezed and by +0.26% when stretched, so d ln m/d ln V is 0.15. The net moment changes by −0.001 and 0.000 μB per formula unit.", "The remaining notes are on the crystal's structure and ground state.", "The magnetic order is undecided, since the lowest states are too close to rank with confidence.", "The ground state's Fermi level lies about 0.4 eV below a gap of about 6.2 eV, with 1 hole between them for every 12 atoms. The crystal's carriers and moments are those of holes in its anions' p bands. A functional without exact exchange spreads such holes too far, and so can a hybrid on the same symmetric structure. A real crystal would probably trap them, on single anions or in bonds between two, and not be a magnetic metal."]}, "run_times": {"this_property": ["r²SCAN relaxation in a fixed cell, 5 runs (12 atoms, 700 k-points, spin-polarised): from 15 s (3 steps) to 24 s (4 steps) on 16 vCPUs (AMD EPYC), summing to 92 s."]}}